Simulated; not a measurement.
{"material": "amorphous Dy₂O₃ on GaN", "family": "amorphous insulators on GaN and silicon carbide", "design": {"channel": "GaN", "host": "Dy", "guest": null, "share": 0.3, "nitrogen": 0}, "what": "one periodic stack of amorphous Dy₂O₃ and GaN(0001), with two interfaces", "formula": "Dy40Ga120H18N120O69", "method": "Quenched from the melt with the learned potential PET-MAD, and partly relaxed in r²SCAN (our DFT code) with the channel's inner planes held. The barriers use this stack's line-up, HSE06 edges for the channel, and dielectric-dependent PBE0 edges for the vibrating glass. The channel is two mirrored halves, whose backs are capped with hydrogen and face each other across a gap.", "check_against_measurements": {"summary": "Barriers for holes were compared with 18 photoemission values from three groups, mostly of simple oxides on GaN. A change of insulator within one group's values was 0.63 eV off, against 1.03 eV for predicting no change, but among the metal oxides alone it was hardly better than predicting no change. Barriers for electrons failed the same check (1.6 eV off, no better than no change), and oxynitrides, the interface's own dipole and the other properties are unchecked.", "properties": {"barrier for holes": {"bar": "missed, with an error in a change of 0.63 eV, where 0.5 was allowed and predicting no change gives 1.03", "least_change_taken_as_resolved": "0.65 eV"}}, "failed": {"barrier for electrons": "an error in a change of 1.63 eV, against a bar of 0.50 and 1.60 for predicting no change"}}, "known_limit": "Against 12 measured cases on GaN and SiC, ten of this method's conduction edges were within about 0.8 eV, as often high as low. MgO's was about 3 eV too low, and that of an oxide of Al and Ti 1.5 eV too high. So a change in the barrier for electrons between insulators was no better than predicting none. Where our DFT code holds a lanthanide's 4f shell in the core, it uses pslibrary's PAW files with an added f projector. That projector was set by agreement with VASP, so a repeat in VASP isn't wholly independent.", "caveats": ["The learned potential treated Dy as Y. DFT has Dy with its 4f shell in the core, so the edges leave out any 4f levels.", "By our own rule, a cell is partly crystallised if its cations' strongest Bragg peak is over half a perfect crystal's. Glassy ones have 0.15 to 0.4 of it, and some lie between.", "The hybrid's gaps of these glasses can miss those of real films by about 2 eV either way. Silica's is 9.9 eV against a measured 8.9 (Afanas'ev and Stesmans, 2000), and MgO's barriers on GaN are 2.3 eV for holes and 0.1 for electrons, against a measured 1.2 and 2.8 (Supardan and colleagues, 2019)."], "quench_ps": 13.8, "partly_crystallised": false, "strongest_bragg_peak_of_the_cations": 0.447, "barriers_ev": {"electrons": 1.297, "holes": 0.958}, "r2scan_gap_at_one_k_point_ev": 2.271, "largest_force_left_ev_angstrom": 0.142, "structure_from_learned_potential": {"lattice_angstrom": [[9.567, 5.524, 0.0], [-9.567, 5.524, 0.0], [0.0, 0.0, 45.876]], "sites_fractional": [["Ga", 0.0044, 0.5121, 0.6072], ["Ga", 0.1727, 0.8439, 0.6106], ["Ga", 0.9943, 0.9963, 0.6129], ["Ga", 0.1674, 0.3307, 0.6104], ["Ga", 0.3275, 0.6682, 0.6099], ["Ga", 0.3321, 0.17, 0.6145], ["Ga", 0.499, 0.512, 0.6129], ["Ga", 0.6657, 0.8402, 0.6116], ["Ga", 0.5013, 0.004, 0.6131], ["Ga", 0.6506, 0.3291, 0.6086], ["Ga", 0.8337, 0.6654, 0.6123], ["Ga", 0.837, 0.1843, 0.6129], ["N", 0.1692, 0.678, 0.5952], ["N", 0.3398, 0.0106, 0.5979], ["N", 0.163, 0.1612, 0.5983], ["N", 0.3307, 0.5018, 0.5972], ["N", 0.4981, 0.8355, 0.598], ["N", 0.4891, 0.3398, 0.5974], ["N", 0.6702, 0.6742, 0.5986], ["N", 0.8332, 0.0104, 0.5994], ["N", 0.6658, 0.1689, 0.5973], ["N", 0.8265, 0.4969, 0.5972], ["N", 0.9984, 0.8329, 0.5979], ["N", 0.0045, 0.3413, 0.5973], ["Ga", 0.1679, 0.6689, 0.5536], ["Ga", 0.335, 0.0022, 0.5554], ["Ga", 0.1667, 0.1652, 0.5555], ["Ga", 0.3334, 0.5, 0.5549], ["Ga", 0.4999, 0.8341, 0.5552], ["Ga", 0.4969, 0.3338, 0.555], ["Ga", 0.6671, 0.6674, 0.5555], ["Ga", 0.8338, 0.0017, 0.5558], ["Ga", 0.6666, 0.1661, 0.5549], ["Ga", 0.8319, 0.4998, 0.5545], ["Ga", 0.9998, 0.8332, 0.5553], ["Ga", 0.0004, 0.3333, 0.5546], ["N", 0.0, 0.5, 0.541], ["N", 0.1667, 0.8333, 0.541], ["N", 0.0, 0.0, 0.541], ["N", 0.1667, 0.3333, 0.541], ["N", 0.3333, 0.6667, 0.541], ["N", 0.3333, 0.1667, 0.541], ["N", 0.5, 0.5, 0.541], ["N", 0.6667, 0.8333, 0.541], ["N", 0.5, 0.0, 0.541], ["N", 0.6667, 0.3333, 0.541], ["N", 0.8333, 0.6667, 0.541], ["N", 0.8333, 0.1667, 0.541], ["Ga", 0.0, 0.5, 0.4984], ["Ga", 0.1667, 0.8333, 0.4984], ["Ga", 0.0, 0.0, 0.4984], ["Ga", 0.1667, 0.3333, 0.4984], ["Ga", 0.3333, 0.6667, 0.4984], ["Ga", 0.3333, 0.1667, 0.4984], ["Ga", 0.5, 0.5, 0.4984], ["Ga", 0.6667, 0.8333, 0.4984], ["Ga", 0.5, 0.0, 0.4984], ["Ga", 0.6667, 0.3333, 0.4984], ["Ga", 0.8333, 0.6667, 0.4984], ["Ga", 0.8333, 0.1667, 0.4984], ["N", 0.1667, 0.6667, 0.4844], ["N", 0.3333, 1.0, 0.4844], ["N", 0.1667, 0.1667, 0.4844], ["N", 0.3333, 0.5, 0.4844], ["N", 0.5, 0.8333, 0.4844], ["N", 0.5, 0.3333, 0.4844], ["N", 0.6667, 0.6667, 0.4844], ["N", 0.8333, 1.0, 0.4844], ["N", 0.6667, 0.1667, 0.4844], ["N", 0.8333, 0.5, 0.4844], ["N", 0.0, 0.8333, 0.4844], ["N", 1.0, 0.3333, 0.4844], ["Ga", 0.1667, 0.6667, 0.4418], ["Ga", 0.3333, 1.0, 0.4418], ["Ga", 0.1667, 0.1667, 0.4418], ["Ga", 0.3333, 0.5, 0.4418], ["Ga", 0.5, 0.8333, 0.4418], ["Ga", 0.5, 0.3333, 0.4418], ["Ga", 0.6667, 0.6667, 0.4418], ["Ga", 0.8333, 1.0, 0.4418], ["Ga", 0.6667, 0.1667, 0.4418], ["Ga", 0.8333, 0.5, 0.4418], ["Ga", 0.0, 0.8333, 0.4418], ["Ga", 1.0, 0.3333, 0.4418], ["N", 0.0, 0.5, 0.4278], ["N", 0.1667, 0.8333, 0.4278], ["N", 0.0, 0.0, 0.4278], ["N", 0.1667, 0.3333, 0.4278], ["N", 0.3333, 0.6667, 0.4278], ["N", 0.3333, 0.1667, 0.4278], ["N", 0.5, 0.5, 0.4278], ["N", 0.6667, 0.8333, 0.4278], ["N", 0.5, 0.0, 0.4278], ["N", 0.6667, 0.3333, 0.4278], ["N", 0.8333, 0.6667, 0.4278], ["N", 0.8333, 0.1667, 0.4278], ["Ga", 0.0, 0.5, 0.3851], ["Ga", 0.1667, 0.8333, 0.3851], ["Ga", 0.0, 0.0, 0.3851], ["Ga", 0.1667, 0.3333, 0.3851], ["Ga", 0.3333, 0.6667, 0.3851], ["Ga", 0.3333, 0.1667, 0.3851], ["Ga", 0.5, 0.5, 0.3851], ["Ga", 0.6667, 0.8333, 0.3851], ["Ga", 0.5, 0.0, 0.3851], ["Ga", 0.6667, 0.3333, 0.3851], ["Ga", 0.8333, 0.6667, 0.3851], ["Ga", 0.8333, 0.1667, 0.3851], ["N", 0.1667, 0.6667, 0.3712], ["N", 0.3333, 1.0, 0.3712], ["N", 0.1667, 0.1667, 0.3712], ["N", 0.3333, 0.5, 0.3712], ["N", 0.5, 0.8333, 0.3712], ["N", 0.5, 0.3333, 0.3712], ["N", 0.6667, 0.6667, 0.3712], ["N", 0.8333, 1.0, 0.3712], ["N", 0.6667, 0.1667, 0.3712], ["N", 0.8333, 0.5, 0.3712], ["N", 0.0, 0.8333, 0.3712], ["N", 1.0, 0.3333, 0.3712], ["H", 0.3333, 1.0, 0.349], ["H", 0.1667, 0.1667, 0.349], ["H", 0.3333, 0.5, 0.349], ["H", 0.5, 0.8333, 0.349], ["H", 0.6667, 0.6667, 0.349], ["H", 0.6667, 0.1667, 0.349], ["H", 0.8333, 0.5, 0.349], ["H", 0.0, 0.8333, 0.349], ["H", 1.0, 0.3333, 0.349], ["Ga", 0.997, 0.4991, 0.0094], ["Ga", 0.1687, 0.8289, 0.9967], ["Ga", 0.0064, 0.9969, 0.9975], ["Ga", 0.1661, 0.3344, 0.9976], ["Ga", 0.332, 0.6584, 0.9995], ["Ga", 0.3321, 0.1648, 0.0066], ["Ga", 0.5027, 0.4964, 0.9988], ["Ga", 0.6583, 0.8282, 0.0001], ["Ga", 0.5013, 0.9995, 0.9983], ["Ga", 0.6772, 0.3266, 0.0008], ["Ga", 0.8303, 0.6714, 0.9994], ["Ga", 0.8358, 0.156, 0.9988], ["N", 0.1675, 0.6648, 0.0145], ["N", 0.3315, 0.9965, 0.0131], ["N", 0.167, 0.17, 0.0139], ["N", 0.3346, 0.4933, 0.0136], ["N", 0.4914, 0.8305, 0.0145], ["N", 0.5061, 0.3287, 0.0133], ["N", 0.6627, 0.6625, 0.0144], ["N", 0.8357, 0.9902, 0.0135], ["N", 0.6701, 0.1585, 0.0145], ["N", 0.8317, 0.504, 0.0151], ["N", 0.0038, 0.8298, 0.0131], ["N", 0.9988, 0.3306, 0.0138], ["Ga", 0.1695, 0.6693, 0.0573], ["Ga", 0.3334, 0.9976, 0.0566], ["Ga", 0.1647, 0.1668, 0.0569], ["Ga", 0.3336, 0.4991, 0.056], ["Ga", 0.4993, 0.8333, 0.0564], ["Ga", 0.502, 0.3346, 0.0569], ["Ga", 0.6661, 0.6666, 0.0565], ["Ga", 0.8335, 0.9978, 0.0559], ["Ga", 0.667, 0.1646, 0.0565], ["Ga", 0.8313, 0.5013, 0.0579], ["Ga", 0.0008, 0.8331, 0.0556], ["Ga", 0.9998, 0.3304, 0.0572], ["N", 0.0, 0.5, 0.0706], ["N", 0.1667, 0.8333, 0.0706], ["N", 0.0, 0.0, 0.0706], ["N", 0.1667, 0.3333, 0.0706], ["N", 0.3333, 0.6667, 0.0706], ["N", 0.3333, 0.1667, 0.0706], ["N", 0.5, 0.5, 0.0706], ["N", 0.6667, 0.8333, 0.0706], ["N", 0.5, 0.0, 0.0706], ["N", 0.6667, 0.3333, 0.0706], ["N", 0.8333, 0.6667, 0.0706], ["N", 0.8333, 0.1667, 0.0706], ["Ga", 0.0, 0.5, 0.1132], ["Ga", 0.1667, 0.8333, 0.1132], ["Ga", 0.0, 0.0, 0.1132], ["Ga", 0.1667, 0.3333, 0.1132], ["Ga", 0.3333, 0.6667, 0.1132], ["Ga", 0.3333, 0.1667, 0.1132], ["Ga", 0.5, 0.5, 0.1132], ["Ga", 0.6667, 0.8333, 0.1132], ["Ga", 0.5, 0.0, 0.1132], ["Ga", 0.6667, 0.3333, 0.1132], ["Ga", 0.8333, 0.6667, 0.1132], ["Ga", 0.8333, 0.1667, 0.1132], ["N", 0.1667, 0.6667, 0.1272], ["N", 0.3333, 1.0, 0.1272], ["N", 0.1667, 0.1667, 0.1272], ["N", 0.3333, 0.5, 0.1272], ["N", 0.5, 0.8333, 0.1272], ["N", 0.5, 0.3333, 0.1272], ["N", 0.6667, 0.6667, 0.1272], ["N", 0.8333, 1.0, 0.1272], ["N", 0.6667, 0.1667, 0.1272], ["N", 0.8333, 0.5, 0.1272], ["N", 0.0, 0.8333, 0.1272], ["N", 1.0, 0.3333, 0.1272], ["Ga", 0.1667, 0.6667, 0.1698], ["Ga", 0.3333, 1.0, 0.1698], ["Ga", 0.1667, 0.1667, 0.1698], ["Ga", 0.3333, 0.5, 0.1698], ["Ga", 0.5, 0.8333, 0.1698], ["Ga", 0.5, 0.3333, 0.1698], ["Ga", 0.6667, 0.6667, 0.1698], ["Ga", 0.8333, 1.0, 0.1698], ["Ga", 0.6667, 0.1667, 0.1698], ["Ga", 0.8333, 0.5, 0.1698], ["Ga", 0.0, 0.8333, 0.1698], ["Ga", 1.0, 0.3333, 0.1698], ["N", 0.0, 0.5, 0.1838], ["N", 0.1667, 0.8333, 0.1838], ["N", 0.0, 0.0, 0.1838], ["N", 0.1667, 0.3333, 0.1838], ["N", 0.3333, 0.6667, 0.1838], ["N", 0.3333, 0.1667, 0.1838], ["N", 0.5, 0.5, 0.1838], ["N", 0.6667, 0.8333, 0.1838], ["N", 0.5, 0.0, 0.1838], ["N", 0.6667, 0.3333, 0.1838], ["N", 0.8333, 0.6667, 0.1838], ["N", 0.8333, 0.1667, 0.1838], ["Ga", 0.0, 0.5, 0.2265], ["Ga", 0.1667, 0.8333, 0.2265], ["Ga", 0.0, 0.0, 0.2265], ["Ga", 0.1667, 0.3333, 0.2265], ["Ga", 0.3333, 0.6667, 0.2265], ["Ga", 0.3333, 0.1667, 0.2265], ["Ga", 0.5, 0.5, 0.2265], ["Ga", 0.6667, 0.8333, 0.2265], ["Ga", 0.5, 0.0, 0.2265], ["Ga", 0.6667, 0.3333, 0.2265], ["Ga", 0.8333, 0.6667, 0.2265], ["Ga", 0.8333, 0.1667, 0.2265], ["N", 0.1667, 0.6667, 0.2404], ["N", 0.3333, 1.0, 0.2404], ["N", 0.1667, 0.1667, 0.2404], ["N", 0.3333, 0.5, 0.2404], ["N", 0.5, 0.8333, 0.2404], ["N", 0.5, 0.3333, 0.2404], ["N", 0.6667, 0.6667, 0.2404], ["N", 0.8333, 1.0, 0.2404], ["N", 0.6667, 0.1667, 0.2404], ["N", 0.8333, 0.5, 0.2404], ["N", 0.0, 0.8333, 0.2404], ["N", 1.0, 0.3333, 0.2404], ["H", 0.3333, 1.0, 0.2626], ["H", 0.1667, 0.1667, 0.2626], ["H", 0.3333, 0.5, 0.2626], ["H", 0.5, 0.8333, 0.2626], ["H", 0.6667, 0.6667, 0.2626], ["H", 0.6667, 0.1667, 0.2626], ["H", 0.8333, 0.5, 0.2626], ["H", 0.0, 0.8333, 0.2626], ["H", 1.0, 0.3333, 0.2626], ["O", 0.8131, 0.6835, 0.9593], ["Dy", 0.7974, 0.7932, 0.6792], ["O", 0.8588, 0.1373, 0.9603], ["O", 0.6089, 0.3805, 0.7656], ["O", 0.8118, 0.7857, 0.7622], ["O", 0.9289, 0.2811, 0.9091], ["O", 0.2945, 0.6175, 0.9607], ["Dy", 0.7846, 0.7874, 0.8103], ["Dy", 0.5237, 0.4117, 0.808], ["O", 0.8408, 0.6467, 0.6531], ["Dy", 0.994, 0.9356, 0.8654], ["Dy", 0.1154, 0.5972, 0.7367], ["Dy", 0.2639, 0.2597, 0.8559], ["O", 0.066, 0.0079, 0.9602], ["O", 0.4856, 0.4053, 0.8557], ["O", 0.2698, 0.5623, 0.7068], ["O", 0.0391, 0.1513, 0.8709], ["O", 0.9208, 0.307, 0.8054], ["O", 0.676, 0.0936, 0.7533], ["O", 0.661, 0.8499, 0.6531], ["O", 0.551, 0.6209, 0.8137], ["Dy", 0.0391, 0.9228, 0.7463], ["O", 0.1854, 0.0277, 0.7096], ["Dy", 0.423, 0.9395, 0.7526], ["O", 0.5047, 0.0171, 0.9584], ["O", 0.2764, 0.2587, 0.9092], ["O", 0.3387, 0.336, 0.7126], ["Dy", 0.4216, 0.812, 0.9349], ["Dy", 0.811, 0.4208, 0.6666], ["O", 0.3596, 0.4004, 0.7749], ["Dy", 0.1315, 0.1364, 0.6798], ["O", 0.9267, 0.5641, 0.7607], ["Dy", 0.7073, 0.0387, 0.6775], ["O", 0.5859, 0.2541, 0.9102], ["O", 0.9724, 0.4693, 0.7025], ["O", 0.6875, 0.4276, 0.7041], ["O", 0.2021, 0.3992, 0.8313], ["Dy", 0.0318, 0.1453, 0.927], ["Dy", 0.1219, 0.3017, 0.7889], ["Dy", 0.3539, 0.6424, 0.8066], ["Dy", 0.5895, 0.9274, 0.8685], ["O", 0.4725, 0.1368, 0.7241], ["O", 0.5157, 0.0065, 0.6532], ["O", 0.7367, 0.9442, 0.7942], ["O", 0.2974, 0.6473, 0.6493], ["O", 0.9899, 0.5008, 0.8563], ["O", 0.7438, 0.3396, 0.9637], ["Dy", 0.2545, 0.9768, 0.8147], ["Dy", 0.3925, 0.5377, 0.7399], ["O", 0.1892, 0.713, 0.8185], ["O", 0.7921, 0.5669, 0.8249], ["Dy", 0.0451, 0.4713, 0.935], ["O", 0.5987, 0.799, 0.9629], ["O", 0.5045, 0.5467, 0.653], ["O", 0.9225, 0.7484, 0.7107], ["Dy", 0.0074, 0.7881, 0.9323], ["Dy", 0.7087, 0.7901, 0.9256], ["Dy", 0.6838, 0.2812, 0.7379], ["Dy", 0.8475, 0.5668, 0.8729], ["O", 0.1565, 0.3063, 0.6506], ["O", 0.8347, 0.9789, 0.7065], ["O", 0.5349, 0.9055, 0.7076], ["O", 0.9087, 0.5499, 0.9212], ["Dy", 0.7025, 0.1092, 0.803], ["O", 0.9299, 0.9214, 0.9118], ["O", 0.3808, 0.904, 0.8937], ["Dy", 0.4925, 0.3788, 0.6784], ["O", 0.5032, 0.4672, 0.9592], ["O", 0.326, 0.1725, 0.6563], ["O", 0.0372, 0.7652, 0.8819], ["O", 0.6119, 0.3177, 0.648], ["O", 0.2257, 0.7969, 0.712], ["Dy", 0.5494, 0.6189, 0.8647], ["O", 0.0174, 0.5474, 0.6469], ["O", 0.9737, 0.9688, 0.6531], ["O", 0.4525, 0.7505, 0.7626], ["Dy", 0.4608, 0.7113, 0.6797], ["O", 0.7421, 0.8293, 0.8579], ["Dy", 0.2083, 0.697, 0.869], ["O", 0.6007, 0.6624, 0.7144], ["Dy", 0.6877, 0.8904, 0.7462], ["O", 0.699, 0.6036, 0.8992], ["O", 0.015, 0.9004, 0.8186], ["O", 0.6539, 0.9574, 0.9124], ["Dy", 0.76, 0.5936, 0.7403], ["O", 0.3242, 0.2003, 0.8105], ["Dy", 0.9521, 0.2846, 0.8592], ["Dy", 0.0555, 0.7248, 0.6781], ["O", 0.4684, 0.006, 0.7997], ["O", 0.2373, 0.9634, 0.7663], ["Dy", 0.6795, 0.4596, 0.9354], ["O", 0.417, 0.7243, 0.8509], ["O", 0.729, 0.1298, 0.8511], ["O", 0.2456, 0.0508, 0.864], ["O", 0.1986, 0.8751, 0.6503], ["Dy", 0.3578, 0.0011, 0.6842], ["Dy", 0.9709, 0.5365, 0.8076], ["Dy", 0.3717, 0.1046, 0.9039], ["O", 0.1484, 0.3369, 0.9574], ["Dy", 0.1279, 0.4615, 0.6708], ["O", 0.1831, 0.5075, 0.7705], ["Dy", 0.327, 0.2026, 0.7506], ["Dy", 0.7091, 0.1602, 0.9325], ["O", 0.1823, 0.8049, 0.9572], ["Dy", 0.3448, 0.4715, 0.9308], ["O", 0.2053, 0.5616, 0.9045], ["O", 0.4911, 0.6697, 0.9081], ["O", 0.1014, 0.136, 0.7583], ["O", 0.8447, 0.2359, 0.6535]]}, "structure_after_r2scan": {"lattice_angstrom": [[9.567, 5.524, 0.0], [-9.567, 5.524, 0.0], [0.0, 0.0, 45.876]], "sites_fractional": [["Ga", 0.0065, 0.5145, 0.6091], ["Ga", 0.1759, 0.8458, 0.61], ["Ga", 0.9966, 0.9973, 0.6138], ["Ga", 0.1688, 0.3318, 0.6112], ["Ga", 0.329, 0.6674, 0.6106], ["Ga", 0.3337, 0.171, 0.6146], ["Ga", 0.5014, 0.5127, 0.6136], ["Ga", 0.6657, 0.8408, 0.6116], ["Ga", 0.5027, 0.0057, 0.6113], ["Ga", 0.6533, 0.3305, 0.6096], ["Ga", 0.8355, 0.6673, 0.6123], ["Ga", 0.839, 0.1879, 0.6127], ["N", 0.1706, 0.6778, 0.5957], ["N", 0.3411, 0.0129, 0.597], ["N", 0.1643, 0.1624, 0.5986], ["N", 0.3328, 0.5018, 0.5975], ["N", 0.4979, 0.835, 0.5976], ["N", 0.4917, 0.3408, 0.5978], ["N", 0.6715, 0.6753, 0.5986], ["N", 0.835, 0.0118, 0.5998], ["N", 0.6685, 0.1721, 0.5967], ["N", 0.8295, 0.4986, 0.5978], ["N", 0.0007, 0.8345, 0.5979], ["N", 0.0075, 0.3451, 0.5977], ["Ga", 0.1678, 0.6685, 0.5541], ["Ga", 0.3349, 0.0027, 0.555], ["Ga", 0.1668, 0.1654, 0.5558], ["Ga", 0.3337, 0.5, 0.5552], ["Ga", 0.4996, 0.8336, 0.5551], ["Ga", 0.4973, 0.334, 0.5554], ["Ga", 0.6672, 0.6674, 0.5556], ["Ga", 0.8341, 0.0021, 0.5561], ["Ga", 0.6671, 0.167, 0.5548], ["Ga", 0.8325, 0.4998, 0.555], ["Ga", 0.9999, 0.8336, 0.5554], ["Ga", 0.001, 0.3343, 0.555], ["N", 0.0, 0.5, 0.541], ["N", 0.1667, 0.8333, 0.541], ["N", 0.0, 0.0, 0.541], ["N", 0.1667, 0.3333, 0.541], ["N", 0.3333, 0.6667, 0.541], ["N", 0.3333, 0.1667, 0.541], ["N", 0.5, 0.5, 0.541], ["N", 0.6667, 0.8333, 0.541], ["N", 0.5, 0.0, 0.541], ["N", 0.6667, 0.3333, 0.541], ["N", 0.8333, 0.6667, 0.541], ["N", 0.8333, 0.1667, 0.541], ["Ga", 0.0, 0.5, 0.4984], ["Ga", 0.1667, 0.8333, 0.4984], ["Ga", 0.0, 0.0, 0.4984], ["Ga", 0.1667, 0.3333, 0.4984], ["Ga", 0.3333, 0.6667, 0.4984], ["Ga", 0.3333, 0.1667, 0.4984], ["Ga", 0.5, 0.5, 0.4984], ["Ga", 0.6667, 0.8333, 0.4984], ["Ga", 0.5, 0.0, 0.4984], ["Ga", 0.6667, 0.3333, 0.4984], ["Ga", 0.8333, 0.6667, 0.4984], ["Ga", 0.8333, 0.1667, 0.4984], ["N", 0.1667, 0.6667, 0.4844], ["N", 0.3333, 1.0, 0.4844], ["N", 0.1667, 0.1667, 0.4844], ["N", 0.3333, 0.5, 0.4844], ["N", 0.5, 0.8333, 0.4844], ["N", 0.5, 0.3333, 0.4844], ["N", 0.6667, 0.6667, 0.4844], ["N", 0.8333, 1.0, 0.4844], ["N", 0.6667, 0.1667, 0.4844], ["N", 0.8333, 0.5, 0.4844], ["N", 0.0, 0.8333, 0.4844], ["N", 1.0, 0.3333, 0.4844], ["Ga", 0.1667, 0.6667, 0.4418], ["Ga", 0.3333, 1.0, 0.4418], ["Ga", 0.1667, 0.1667, 0.4418], ["Ga", 0.3333, 0.5, 0.4418], ["Ga", 0.5, 0.8333, 0.4418], ["Ga", 0.5, 0.3333, 0.4418], ["Ga", 0.6667, 0.6667, 0.4418], ["Ga", 0.8333, 1.0, 0.4418], ["Ga", 0.6667, 0.1667, 0.4418], ["Ga", 0.8333, 0.5, 0.4418], ["Ga", 0.0, 0.8333, 0.4418], ["Ga", 1.0, 0.3333, 0.4418], ["N", 0.0, 0.5, 0.4278], ["N", 0.1667, 0.8333, 0.4278], ["N", 0.0, 0.0, 0.4278], ["N", 0.1667, 0.3333, 0.4278], ["N", 0.3333, 0.6667, 0.4278], ["N", 0.3333, 0.1667, 0.4278], ["N", 0.5, 0.5, 0.4278], ["N", 0.6667, 0.8333, 0.4278], ["N", 0.5, 0.0, 0.4278], ["N", 0.6667, 0.3333, 0.4278], ["N", 0.8333, 0.6667, 0.4278], ["N", 0.8333, 0.1667, 0.4278], ["Ga", 0.0, 0.5, 0.3851], ["Ga", 0.1667, 0.8333, 0.3851], ["Ga", 0.0, 0.0, 0.3851], ["Ga", 0.1667, 0.3333, 0.3851], ["Ga", 0.3333, 0.6667, 0.3851], ["Ga", 0.3333, 0.1667, 0.3851], ["Ga", 0.5, 0.5, 0.3851], ["Ga", 0.6667, 0.8333, 0.3851], ["Ga", 0.5, 0.0, 0.3851], ["Ga", 0.6667, 0.3333, 0.3851], ["Ga", 0.8333, 0.6667, 0.3851], ["Ga", 0.8333, 0.1667, 0.3851], ["N", 0.1667, 0.6667, 0.3712], ["N", 0.3333, 1.0, 0.3712], ["N", 0.1667, 0.1667, 0.3712], ["N", 0.3333, 0.5, 0.3712], ["N", 0.5, 0.8333, 0.3712], ["N", 0.5, 0.3333, 0.3712], ["N", 0.6667, 0.6667, 0.3712], ["N", 0.8333, 1.0, 0.3712], ["N", 0.6667, 0.1667, 0.3712], ["N", 0.8333, 0.5, 0.3712], ["N", 0.0, 0.8333, 0.3712], ["N", 1.0, 0.3333, 0.3712], ["H", 0.3333, 1.0, 0.349], ["H", 0.1667, 0.1667, 0.349], ["H", 0.3333, 0.5, 0.349], ["H", 0.5, 0.8333, 0.349], ["H", 0.6667, 0.6667, 0.349], ["H", 0.6667, 0.1667, 0.349], ["H", 0.8333, 0.5, 0.349], ["H", 0.0, 0.8333, 0.349], ["H", 1.0, 0.3333, 0.349], ["Ga", 0.9969, 0.4979, 0.0089], ["Ga", 0.1688, 0.828, 0.9967], ["Ga", 0.0061, 0.9948, 0.9975], ["Ga", 0.1663, 0.3324, 0.9971], ["Ga", 0.3307, 0.6559, 0.9985], ["Ga", 0.331, 0.1634, 0.0058], ["Ga", 0.5029, 0.4955, 0.9982], ["Ga", 0.6583, 0.8267, 0.9998], ["Ga", 0.5014, 0.9981, 0.9981], ["Ga", 0.6758, 0.3243, 0.0007], ["Ga", 0.8296, 0.6689, 0.9991], ["Ga", 0.8361, 0.1546, 0.9989], ["N", 0.1679, 0.6633, 0.0143], ["N", 0.3321, 0.9961, 0.0129], ["N", 0.1662, 0.1683, 0.0139], ["N", 0.3347, 0.4922, 0.0132], ["N", 0.4909, 0.8284, 0.014], ["N", 0.5052, 0.3275, 0.0131], ["N", 0.6627, 0.6613, 0.0142], ["N", 0.8353, 0.9884, 0.0135], ["N", 0.6702, 0.157, 0.0145], ["N", 0.8312, 0.5017, 0.0149], ["N", 0.0031, 0.8275, 0.0131], ["N", 0.9996, 0.3298, 0.0136], ["Ga", 0.1696, 0.6691, 0.057], ["Ga", 0.3334, 0.9977, 0.0564], ["Ga", 0.1648, 0.1669, 0.0567], ["Ga", 0.3337, 0.4991, 0.0556], ["Ga", 0.4989, 0.8329, 0.056], ["Ga", 0.5017, 0.3344, 0.0566], ["Ga", 0.666, 0.6664, 0.0562], ["Ga", 0.8335, 0.9974, 0.0558], ["Ga", 0.6669, 0.1643, 0.0564], ["Ga", 0.8313, 0.5013, 0.0576], ["Ga", 0.0005, 0.8327, 0.0555], ["Ga", 0.9999, 0.3304, 0.057], ["N", 0.0, 0.5, 0.0706], ["N", 0.1667, 0.8333, 0.0706], ["N", 0.0, 0.0, 0.0706], ["N", 0.1667, 0.3333, 0.0706], ["N", 0.3333, 0.6667, 0.0706], ["N", 0.3333, 0.1667, 0.0706], ["N", 0.5, 0.5, 0.0706], ["N", 0.6667, 0.8333, 0.0706], ["N", 0.5, 0.0, 0.0706], ["N", 0.6667, 0.3333, 0.0706], ["N", 0.8333, 0.6667, 0.0706], ["N", 0.8333, 0.1667, 0.0706], ["Ga", 0.0, 0.5, 0.1132], ["Ga", 0.1667, 0.8333, 0.1132], ["Ga", 0.0, 0.0, 0.1132], ["Ga", 0.1667, 0.3333, 0.1132], ["Ga", 0.3333, 0.6667, 0.1132], ["Ga", 0.3333, 0.1667, 0.1132], ["Ga", 0.5, 0.5, 0.1132], ["Ga", 0.6667, 0.8333, 0.1132], ["Ga", 0.5, 0.0, 0.1132], ["Ga", 0.6667, 0.3333, 0.1132], ["Ga", 0.8333, 0.6667, 0.1132], ["Ga", 0.8333, 0.1667, 0.1132], ["N", 0.1667, 0.6667, 0.1272], ["N", 0.3333, 1.0, 0.1272], ["N", 0.1667, 0.1667, 0.1272], ["N", 0.3333, 0.5, 0.1272], ["N", 0.5, 0.8333, 0.1272], ["N", 0.5, 0.3333, 0.1272], ["N", 0.6667, 0.6667, 0.1272], ["N", 0.8333, 1.0, 0.1272], ["N", 0.6667, 0.1667, 0.1272], ["N", 0.8333, 0.5, 0.1272], ["N", 0.0, 0.8333, 0.1272], ["N", 1.0, 0.3333, 0.1272], ["Ga", 0.1667, 0.6667, 0.1698], ["Ga", 0.3333, 1.0, 0.1698], ["Ga", 0.1667, 0.1667, 0.1698], ["Ga", 0.3333, 0.5, 0.1698], ["Ga", 0.5, 0.8333, 0.1698], ["Ga", 0.5, 0.3333, 0.1698], ["Ga", 0.6667, 0.6667, 0.1698], ["Ga", 0.8333, 1.0, 0.1698], ["Ga", 0.6667, 0.1667, 0.1698], ["Ga", 0.8333, 0.5, 0.1698], ["Ga", 0.0, 0.8333, 0.1698], ["Ga", 1.0, 0.3333, 0.1698], ["N", 0.0, 0.5, 0.1838], ["N", 0.1667, 0.8333, 0.1838], ["N", 0.0, 0.0, 0.1838], ["N", 0.1667, 0.3333, 0.1838], ["N", 0.3333, 0.6667, 0.1838], ["N", 0.3333, 0.1667, 0.1838], ["N", 0.5, 0.5, 0.1838], ["N", 0.6667, 0.8333, 0.1838], ["N", 0.5, 0.0, 0.1838], ["N", 0.6667, 0.3333, 0.1838], ["N", 0.8333, 0.6667, 0.1838], ["N", 0.8333, 0.1667, 0.1838], ["Ga", 0.0, 0.5, 0.2265], ["Ga", 0.1667, 0.8333, 0.2265], ["Ga", 0.0, 0.0, 0.2265], ["Ga", 0.1667, 0.3333, 0.2265], ["Ga", 0.3333, 0.6667, 0.2265], ["Ga", 0.3333, 0.1667, 0.2265], ["Ga", 0.5, 0.5, 0.2265], ["Ga", 0.6667, 0.8333, 0.2265], ["Ga", 0.5, 0.0, 0.2265], ["Ga", 0.6667, 0.3333, 0.2265], ["Ga", 0.8333, 0.6667, 0.2265], ["Ga", 0.8333, 0.1667, 0.2265], ["N", 0.1667, 0.6667, 0.2404], ["N", 0.3333, 1.0, 0.2404], ["N", 0.1667, 0.1667, 0.2404], ["N", 0.3333, 0.5, 0.2404], ["N", 0.5, 0.8333, 0.2404], ["N", 0.5, 0.3333, 0.2404], ["N", 0.6667, 0.6667, 0.2404], ["N", 0.8333, 1.0, 0.2404], ["N", 0.6667, 0.1667, 0.2404], ["N", 0.8333, 0.5, 0.2404], ["N", 0.0, 0.8333, 0.2404], ["N", 1.0, 0.3333, 0.2404], ["H", 0.3333, 1.0, 0.2626], ["H", 0.1667, 0.1667, 0.2626], ["H", 0.3333, 0.5, 0.2626], ["H", 0.5, 0.8333, 0.2626], ["H", 0.6667, 0.6667, 0.2626], ["H", 0.6667, 0.1667, 0.2626], ["H", 0.8333, 0.5, 0.2626], ["H", 0.0, 0.8333, 0.2626], ["H", 1.0, 0.3333, 0.2626], ["O", 0.8115, 0.6751, 0.9589], ["Dy", 0.7924, 0.7917, 0.6789], ["O", 0.8615, 0.1365, 0.9606], ["O", 0.6391, 0.3926, 0.7674], ["O", 0.8148, 0.7923, 0.7619], ["O", 0.9287, 0.273, 0.9096], ["O", 0.2946, 0.6136, 0.9595], ["Dy", 0.7905, 0.7946, 0.8098], ["Dy", 0.5244, 0.4153, 0.8068], ["O", 0.8434, 0.6503, 0.6529], ["Dy", 0.9931, 0.9242, 0.8663], ["Dy", 0.1163, 0.5956, 0.7368], ["Dy", 0.2576, 0.2387, 0.8531], ["O", 0.0683, 0.0029, 0.9605], ["O", 0.4667, 0.4084, 0.8533], ["O", 0.2699, 0.5556, 0.7078], ["O", 0.0418, 0.137, 0.8762], ["O", 0.9043, 0.3228, 0.7912], ["O", 0.6621, 0.0844, 0.7526], ["O", 0.6568, 0.8498, 0.6527], ["O", 0.5545, 0.6319, 0.8105], ["Dy", 0.0456, 0.904, 0.7472], ["O", 0.1798, 0.0044, 0.7076], ["Dy", 0.4282, 0.9394, 0.748], ["O", 0.5078, 0.0131, 0.9582], ["O", 0.2828, 0.2465, 0.9101], ["O", 0.329, 0.3238, 0.7123], ["Dy", 0.4295, 0.8098, 0.9346], ["Dy", 0.8149, 0.4305, 0.6684], ["O", 0.3543, 0.3847, 0.7745], ["Dy", 0.1398, 0.1391, 0.6818], ["O", 0.9646, 0.6313, 0.7615], ["Dy", 0.7072, 0.0428, 0.6755], ["O", 0.5871, 0.2474, 0.9091], ["O", 0.9585, 0.4449, 0.7067], ["O", 0.6884, 0.4329, 0.7052], ["O", 0.1343, 0.3152, 0.8296], ["Dy", 0.0337, 0.1351, 0.9269], ["Dy", 0.1079, 0.3027, 0.7844], ["Dy", 0.3868, 0.7148, 0.8037], ["Dy", 0.5961, 0.9306, 0.868], ["O", 0.4792, 0.147, 0.7234], ["O", 0.5219, 0.016, 0.6507], ["O", 0.7556, 0.9609, 0.7931], ["O", 0.2982, 0.6391, 0.6498], ["O", 0.9904, 0.4903, 0.8539], ["O", 0.737, 0.332, 0.9635], ["Dy", 0.254, 0.9623, 0.8146], ["Dy", 0.3943, 0.5382, 0.742], ["O", 0.1896, 0.7184, 0.82], ["O", 0.7928, 0.5715, 0.8262], ["Dy", 0.049, 0.463, 0.9347], ["O", 0.602, 0.7962, 0.9624], ["O", 0.5095, 0.5477, 0.6537], ["O", 0.9181, 0.7485, 0.71], ["Dy", 0.0058, 0.7755, 0.9323], ["Dy", 0.7081, 0.7796, 0.9251], ["Dy", 0.697, 0.2854, 0.7376], ["Dy", 0.8504, 0.5558, 0.8731], ["O", 0.1539, 0.3047, 0.6512], ["O", 0.826, 0.979, 0.7047], ["O", 0.5243, 0.9173, 0.7036], ["O", 0.9077, 0.5391, 0.9215], ["Dy", 0.7035, 0.1127, 0.8012], ["O", 0.9285, 0.9074, 0.9125], ["O", 0.3827, 0.8965, 0.8938], ["Dy", 0.4939, 0.3793, 0.6797], ["O", 0.5044, 0.4657, 0.9586], ["O", 0.3298, 0.1748, 0.6564], ["O", 0.0382, 0.754, 0.8825], ["O", 0.6178, 0.3249, 0.6489], ["O", 0.2282, 0.7882, 0.7112], ["Dy", 0.5515, 0.6226, 0.863], ["O", 0.0233, 0.5554, 0.6492], ["O", 0.9803, 0.9668, 0.6539], ["O", 0.4705, 0.762, 0.7571], ["Dy", 0.4581, 0.7103, 0.6811], ["O", 0.745, 0.8342, 0.8572], ["Dy", 0.2107, 0.6914, 0.8688], ["O", 0.6013, 0.6619, 0.7143], ["Dy", 0.6992, 0.8972, 0.7456], ["O", 0.6986, 0.5957, 0.8979], ["O", 0.0212, 0.8969, 0.8188], ["O", 0.6582, 0.9534, 0.912], ["Dy", 0.7636, 0.5986, 0.7409], ["O", 0.3521, 0.1916, 0.8102], ["Dy", 0.9597, 0.2745, 0.8613], ["Dy", 0.0632, 0.747, 0.678], ["O", 0.4623, 0.9481, 0.8009], ["O", 0.2514, 0.9647, 0.7662], ["Dy", 0.6764, 0.4514, 0.9346], ["O", 0.4219, 0.7264, 0.851], ["O", 0.7404, 0.1313, 0.8488], ["O", 0.2449, 0.0373, 0.8637], ["O", 0.2125, 0.8814, 0.6491], ["Dy", 0.3709, 0.0059, 0.6829], ["Dy", 0.9679, 0.5449, 0.8066], ["Dy", 0.3707, 0.0966, 0.904], ["O", 0.1516, 0.3326, 0.9568], ["Dy", 0.1239, 0.4571, 0.6724], ["O", 0.2091, 0.5303, 0.7713], ["Dy", 0.3231, 0.1947, 0.7514], ["Dy", 0.7117, 0.1563, 0.9324], ["O", 0.1824, 0.8012, 0.9575], ["Dy", 0.3447, 0.4615, 0.9291], ["O", 0.1994, 0.539, 0.9021], ["O", 0.491, 0.6645, 0.9074], ["O", 0.1003, 0.1237, 0.7576], ["O", 0.8458, 0.2442, 0.6526]]}, "definitions": "The barrier for holes is the channel's valence edge less the insulator's, and that for electrons is the insulator's conduction edge less the channel's. By our own rule, the glass's valence edge passes over one filled level for every 20 anions, which in oxides usually puts it 0.2 to 0.7 eV under the highest, and with nitrogen can put it further. Its conduction edge passes over up to as many empty levels that are spread over fewer than ten atoms.", "run_times": ["r²SCAN and HSE06 on the channel's crystal in our DFT code (4 atoms): 11 s on 16 vCPUs (Intel Xeon).", "melt, quench and vibrations of the glass with PET-MAD, 6 runs (95 atoms): 777 to 1,627 s each on 4 vCPUs (Intel Xeon).", "r²SCAN relaxation of the glass in our DFT code, 6 runs (95 atoms): 201 to 545 s each on 16 vCPUs (AMD EPYC, Intel Xeon).", "levels of the glass in our DFT code, once with HSE06 and twice with dielectric-dependent PBE0, 6 runs (95 atoms): 200 to 329 s each on 16 vCPUs (AMD EPYC).", "melt and quench of the insulator on the channel with PET-MAD, 10 runs (277 atoms): 1,134 to 7,802 s each on 16 vCPUs (AMD EPYC).", "r²SCAN relaxation of the stack in our DFT code, 10 runs (367 atoms): 356 to 1,634 s each on 16 vCPUs (AMD EPYC, Intel Xeon)."]}